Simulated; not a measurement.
{"formula": "K3Sc3HfSe8", "space_group": "R-3m", "property": "relaxed structure and formation energy", "method": {"name": "r²SCAN+rVV10", "program": "dft"}, "notes": ["A learned potential took the relaxation's first steps, and DFT finished it. No distortion of lower symmetry was looked for, except any that an order of spins or orbitals brings, so the crystal may be unstable against one.", "The values with spin–orbit coupling rest on a further run, with no atom moved. All the others leave it out.", "The hull is built from a list of measured and predicted phases of these elements, in the same method. Most of those were relaxed by a learned potential and then loosely by DFT, which in a few left the potential's cell as it was.", "In our tests the cohesive energies of 22 transition metals missed by 0.4 eV per atom on average, and a compound carries its elements' errors in proportion.", "A label such as Se1 counts that element's sites, in the structure's order.", "The formation energy is relative to bcc K, hcp Sc (ferromagnetic in r²SCAN+rVV10, unlike the real metal; the moments lower that metal by about 40 meV per Sc atom), hcp Hf and trigonal Se.", "Our list of phases has no other structure of this formula, so none was compared.", "The gap in r²SCAN+rVV10 is typically 20 to 30% too narrow, by our tests.", "With spin–orbit coupling a gap in r²SCAN+rVV10 is usually too narrow, so it needn't be nearer the real one than the gap without."], "values": {"formation_energy_eV_per_atom": -1.832, "energy_above_hull_meV_per_atom": 1, "cohesive_energy_eV_per_atom": 4.75, "band_gap_eV": 1.44, "gap_is_direct": true, "least_direct_gap_eV": 1.44, "density_g_per_cm3": 4.36, "volume_Å3_per_atom": 26.95, "magnetic_order": "none", "formation_energy_with_spin_orbit_eV_per_atom": -1.83, "band_gap_with_spin_orbit_eV": 1.28, "least_direct_gap_with_spin_orbit_eV": 1.28, "dimensions_of_bonding": 3, "is_polar": false, "nearest_neighbours_Å": {"Hf–Se": 2.69, "Sc–Se": 2.71, "K–Se": 3.23}, "neighbours": {"K": "6 Se (4 at 3.23 and 2 at 3.24 Å)", "Sc": "6 Se (2 at 2.71 and 4 at 2.72 Å) [ScSe₆ octahedron]", "Hf": "6 Se at 2.69 Å [HfSe₆ octahedron]", "Se1": "3 Sc at 2.71 Å and 3 K at 3.24 Å", "Se2": "1 Hf at 2.69 Å, 2 Sc at 2.72 Å and 2 K at 3.23 Å"}, "shortest_distances_of_other_pairs_Å": {"K–K": 3.9, "Sc–Sc": 3.9, "Sc–Hf": 3.9}, "lowest_mixture_of_other_formulas": [{"formula": "K2Sc2HfSe6", "space_group": "C2/m", "share_of_atoms": 0.733, "formation_energy_eV_per_atom": -1.812, "structure_is_from": "Alexandria"}, {"formula": "KScSe2", "space_group": "R-3m", "share_of_atoms": 0.267, "formation_energy_eV_per_atom": -1.891, "structure_is_by_analogy": true}], "energy_above_that_mixture_meV_per_atom": 1}, "structure": {"cell": {"a": 7.808, "c": 22.969}, "sites": [["K", "9d", 0.5, 0, 0.5], ["Sc", "9e", 0.5, 0, 0], ["Hf", "3a", 0, 0, 0], ["Se", "6c", 0, 0, 0.2679], ["Se", "18h", 0.1653, 0.8347, 0.0654]], "relaxed_in": "r²SCAN+rVV10", "before_relaxation": {"source": "a calculated one from the Alexandria database", "space_group": "R-3m", "cell": {"a": 7.871, "c": 23.39}, "sites": [["K", "9d", 0.5, 0, 0.5], ["Sc", "9e", 0.5, 0, 0], ["Hf", "3a", 0, 0, 0], ["Se", "6c", 0, 0, 0.2686], ["Se", "18h", 0.165, 0.835, 0.0645]]}}, "notes_on_the_results": {"notes": ["Through its 6 Se, Sc shares edges with 4 Sc and 2 Hf. Through its 6 Se, Hf shares edges with 6 Sc. That count leaves out K.", "The relaxed crystal is itself among the listed phases, one from Alexandria.", "No moments survive from a start with parallel spins.", "The band gap is direct, at Γ."], "on_the_method": {"known_error": "On compounds with a large volume per atom in our tests, it missed measured formation enthalpies by 0.06 eV per atom and volumes by 1.7% on average. Its competing phases and elements may have used any of our builds. Put on one zero, their energies agreed within 0.13 meV per atom in nine of ten, but about one magnetic run in fifty ended in another state."}}, "run_times": {"relaxation_and_ground_state": ["The learned potential PET-MAD, first guess at the structure, which DFT may not use (15 atoms): 16 s on 4 vCPUs (AMD EPYC).", "r²SCAN+rVV10 single point, 3 runs (15 atoms): from 15 s (16 k-points) to 26 s (25 k-points, spin-polarised) on 4 vCPUs (Intel Xeon), summing to 64 s.", "r²SCAN+rVV10 relaxation (15 atoms, 25 k-points, 5 steps): 23 s on 4 vCPUs (Intel Xeon).", "r²SCAN+rVV10 single point with band energies (15 atoms, 25 k-points, bands at 38 k-points): 26 s on 16 vCPUs (Intel Xeon).", "r²SCAN+rVV10 single point with band energies (15 atoms, 25 k-points, bands at 3 k-points): 12 s on 4 vCPUs (Intel Xeon).", "r²SCAN+rVV10+SOC single point with band energies, 2 runs (15 atoms, 16 k-points): 11 s (bands at 8 k-points) and 15 s (with a search for the band edges over many further k-points) on 16 vCPUs (Intel Xeon).", "Together these used 22 vCPU-minutes."]}}